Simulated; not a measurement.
{"formula": "Cu5Au", "space_group": "P4/mmm", "property": "Mössbauer parameters", "of": {"nucleus": "197Au"}, "method": {"name": "r²SCAN", "program": "dft", "known_error": "Those of linear gold(I) were 11 to 38% too small, and those of square-planar gold(III) up to 1.9 mm/s off, most of all where the measured one is near zero."}, "notes": ["Spin–orbit coupling is left out, which can move the gradients at and beside Au. In our tests it moved some heavy elements' by next to nothing, and Bi's in Bi₂Se₃ by over half."], "caution": "The crystal's structure or ground state is in some doubt; see the notes after the results.", "structure": {"cell": {"a": 2.704, "c": 10.299}, "sites": [["Cu", "1a", 0, 0, 0], ["Cu", "2g", 0, 0, 0.3107], ["Cu", "2h", 0.5, 0.5, 0.1546], ["Au", "1d", 0.5, 0.5, 0.5]], "relaxed_in": "r²SCAN", "starting_structure": "a calculated one from the Alexandria database"}, "values": {"sites": {"Au": {"isomer_shift_mm_per_s": null, "quadrupole_splitting_mm_per_s": 0.96, "Vzz_1e21_V_per_m2": 9.06, "asymmetry": 0, "Vzz_axis": "along c"}}}, "ground_state": {"method": "r²SCAN", "program": "dft", "energy_above_hull_meV_per_atom": 40, "magnetic_order": "none"}, "notes_on_the_results": {"notes": ["The parameters are for atoms at rest. Velocities are for the γ ray of 77.3 keV. The splitting has the sign of eQVzz, for the ground level's tabulated quadrupole moment Q of +547 mb (Stone, IAEA, INDC(NDS)-0833, 2021).", "At Au the isomer shift comes out as +1.59 mm/s.", "By Löwdin's projections in the DFT code, Au's d orbitals hold 9.73 electrons, and dxy + dx²−y² − (dxz + dyz)/2 − dz² is −0.02, with z along the axis of Vzz. These counts move charge from anions to cations, so they compare only between sites with like neighbours, and to about 0.03 electron. A positive imbalance makes Vzz more positive, but uneven p orbitals, which aren't counted, often outweigh it.", "The isomer shift is against a source in Pt, from the density at the nucleus by a straight line that is fitted to the measured shifts of 12 sites. It misses those by nearly a fifth of their range, so the shift isn't given as a value.", "The remaining notes are on the crystal's structure and ground state.", "Another structure of this formula, one from Alexandria in space group Cmmm, lies 31 meV per atom below the crystal."]}, "run_times": {"this_property": ["r²SCAN single point with electric field gradients (6 atoms, 5,292 k-points): 64 s on 4 vCPUs (Intel Xeon).", "r²SCAN single point with electric field gradients on a coarser k-mesh as a check (6 atoms, 2,592 k-points): 31 s on 4 vCPUs (Intel Xeon).", "r²SCAN single point (6 atoms, 1,176 k-points): 38 s on 4 vCPUs (Intel Xeon).", "Together these used 8.9 vCPU-minutes."]}}